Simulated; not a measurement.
{"formula": "Mg2MnTaO6", "space_group": "P2_1/m", "property": "relaxed structure and formation energy", "method": {"name": "r²SCAN+U (U = 1.7 eV on Mn)", "program": "dft", "known_error": "On oxides and halides with a U in our tests, it missed measured formation enthalpies by 0.03 eV per atom and volumes by 1% on average. Its competing phases and elements may have used any of our builds. Put on one zero, their energies agreed within 0.13 meV per atom in nine of ten, but about one magnetic run in fifty ended in another state."}, "notes": ["A learned potential took the relaxation's first steps, and DFT finished it. No distortion of lower symmetry was looked for, except any that an order of spins or orbitals brings, so the crystal may be unstable against one.", "The values with spin–orbit coupling rest on a further run, with no atom moved and the spins started along c. All the others leave it out.", "The hull is built from a list of measured and predicted phases of these elements, in the same method. Most of those were relaxed by a learned potential and then loosely by DFT, which in a few left the potential's cell as it was.", "The energies of the metals with a U, and of O₂, F₂ and Cl₂, each have a shift that is fitted to measured formation enthalpies.", "A label such as Mg1 counts that element's sites, in the structure's order.", "The formation energy is relative to hcp Mg, Mn's fitted energy, bcc Ta and O₂'s fitted energy.", "Our list of phases has no other structure of this formula, so none was compared.", "The relaxed crystal is itself among the listed phases, one from the Materials Project.", "Its gap is called direct or indirect in the zone of the magnetic cell, which is twice as large as the crystal's primitive cell and folds its bands.", "In our tests on oxides, the gap in r²SCAN with a U missed measured ones by 0.5 eV on average, and was about as often too wide as too narrow.", "r²SCAN+U can choose the wrong magnetic order, or give one to a crystal that really has none."], "caution": "Some of these results are doubtful; see the notes after them.", "structure": {"cell": {"a": 5.17, "b": 7.435, "c": 5.439, "beta": 94.69}, "sites": [["Mg", "2e", 0.0004, 0.25, 0.5641], ["Mg", "2e", 0.5192, 0.25, 0.0519], ["Mn", "2a", 0, 0, 0], ["Ta", "2d", 0.5, 0, 0.5], ["O", "2e", 0.1286, 0.25, 0.9337], ["O", "2e", 0.362, 0.25, 0.4446], ["O", "4f", 0.1967, 0.5707, 0.666], ["O", "4f", 0.3229, 0.564, 0.176]], "relaxed_in": "r²SCAN+U (U = 1.7 eV on Mn)", "before_relaxation": {"source": "a calculated one from the Alexandria database", "space_group": "P2_1/m", "cell": {"a": 5.244, "b": 7.516, "c": 5.493, "beta": 94.71}, "sites": [["Mg", "2e", 0.0019, 0.25, 0.5607], ["Mg", "2e", 0.5164, 0.25, 0.0498], ["Mn", "2a", 0, 0, 0], ["Ta", "2d", 0.5, 0, 0.5], ["O", "2e", 0.1279, 0.25, 0.9309], ["O", "2e", 0.3635, 0.25, 0.4446], ["O", "4f", 0.197, 0.5701, 0.6649], ["O", "4f", 0.3252, 0.5635, 0.1756]]}}, "values": {"formation_energy_eV_per_atom": -2.793, "energy_above_hull_meV_per_atom": 103, "band_gap_eV": 0.97, "gap_is_direct": false, "least_direct_gap_eV": 0.98, "density_g_per_cm3": 6.07, "volume_Å3_per_atom": 10.42, "magnetic_order": "antiferromagnetic", "kind_of_order_is_decided_in_this_method": true, "net_moment_μB_per_formula_unit": 0.0, "formation_energy_with_spin_orbit_eV_per_atom": -2.792, "band_gap_with_spin_orbit_eV": 0.97, "dimensions_of_bonding": 3, "is_polar": false, "nearest_neighbours_Å": {"Mn–O": 1.92, "Ta–O": 1.94, "Mg–O": 2.03}, "neighbours": {"Mg1": "8 O (4 at 2.03 to 2.06 and 4 at 2.63 to 2.66 Å)", "Mg2": "8 O (3 at 2.07 and 5 at 2.35 to 2.66 Å)", "Mn": "6 O (2 at 1.92, 2 at 2.02 and 2 at 2.22 Å) [MnO₆ octahedron, uneven bonds, angles 84 to 96°]", "Ta": "6 O (2 at 1.94, 2 at 1.98 and 2 at 2.00 Å) [TaO₆ octahedron]", "O1": "2 Mn at 2.02 Å and 2 Mg at 2.06 and 2.07 Å", "O2": "2 Ta at 2.00 Å and 2 Mg at 2.03 and 2.35 Å", "O3": "1 Ta at 1.94 Å, 3 Mg (1 at 2.04, 1 at 2.43 and 1 at 2.63 Å) and 1 Mn at 2.22 Å", "O4": "1 Mn at 1.92 Å, 1 Ta at 1.98 Å and 3 Mg (1 at 2.07 and 2 at 2.66 Å)"}, "shortest_distances_of_other_pairs_Å": {"Mg–Mn": 3.01, "Mg–Ta": 3.07, "Mg–Mg": 3.58, "Mn–Ta": 3.6, "Mn–Mn": 3.72, "Ta–Ta": 3.72}, "lowest_mixture_of_other_formulas": [{"formula": "Mg4Ta2O9", "space_group": "P-3c1", "share_of_atoms": 0.5, "formation_energy_eV_per_atom": -3.187, "structure_is_from": "the Materials Project"}, {"formula": "MgMn2O4", "space_group": "I4_1/amd", "share_of_atoms": 0.35, "formation_energy_eV_per_atom": -2.335, "structure_is_from": "the Materials Project"}, {"formula": "MgTa2O6", "space_group": "Pbcn", "share_of_atoms": 0.15, "formation_energy_eV_per_atom": -3.239, "structure_is_by_analogy": true}], "energy_above_that_mixture_meV_per_atom": 103}, "notes_on_the_results": {"notes": ["Through its 8 O, Mg1 shares faces with 2 Mn, edges with 4 Mg and 4 Ta, and corners with 6 Mg and 2 Mn. Through its 8 O, Mg2 shares faces with 2 Ta, edges with 4 Mg and 4 Mn, and corners with 6 Mg and 2 Ta. Through its 6 O, Mn shares faces with 2 Mg, edges with 4 Mg, and corners with 2 Mg, 2 Mn (Mn–O–Mn 134°) and 4 Ta. Through its 6 O, Ta shares faces with 2 Mg, edges with 4 Mg, and corners with 2 Mg, 4 Mn and 2 Ta (Ta–O–Ta 136°).", "The MgTa₂O₆ in the mixture lies 6 meV per atom below a measured form, which is in space group P4_2/mnm (COD 2002433).", "Occupations of the d shells' natural orbitals, out of 1 for each spin, with U = 1.7 eV on Mn: Mn, majority 1.00 × 2, 0.99, 0.98, 0.47 and minority 0.24, 0.14, 0.08, 0.06, 0.05.", "The electrons with a U may settle in several states, and this is the lowest that a search found in this cell."]}, "run_times": {"relaxation_and_ground_state": ["The learned potential PET-OMat, first guess at the structure, which DFT may not use (20 atoms): 10 s on 4 vCPUs (AMD EPYC).", "r²SCAN+U single point, 6 runs (spin-polarised): from 15 s (40 atoms, 12 k-points, light settings) to 20 s (20 atoms, 48 k-points) on 4 vCPUs (AMD EPYC), summing to 1.8 min.", "r²SCAN+U single point, 18 runs (spin-polarised): from 7 s (20 atoms, 60 k-points, light settings) to 27 s (40 atoms, 96 k-points) on 16 vCPUs (AMD EPYC), summing to 4.8 min.", "r²SCAN+U search for the lowest filling of the orbitals, 2 runs (spin-polarised, light settings): 17 s (20 atoms, 12 k-points) and 22 s (40 atoms, 6 k-points) on 4 vCPUs.", "r²SCAN+U relaxation (20 atoms, 96 k-points, spin-polarised, 6 steps): 24 s on 16 vCPUs (AMD EPYC).", "r²SCAN+U single point with band energies, 4 runs (40 atoms, spin-polarised): from 20 s (30 k-points, bands at 16 k-points) to 83 s (96 k-points, bands at 116 k-points) on 16 vCPUs, summing to 3.1 min.", "r²SCAN+U+SOC single point with band energies (40 atoms, 30 k-points, bands at 16 k-points): 51 s on 16 vCPUs (AMD EPYC).", "Together these used 2.6 vCPU-hours."]}}